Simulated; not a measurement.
{"subject": "A step of wet etching: the Ga–N bond of Ga(NH₂)₂(NH₃)–NHGa(NH₂)₂(NH₃), attacked in water by H₂O₂, keeping its O–O bond, with 3 further water molecules", "context": "The cluster is a free molecule that stands for one site of GaN, with no lattice to hold it. A metal starts with at most four neighbours here, fewer than it has in many solids, and so may react far more easily than its film. Its levels include its uptake of water, which is taken to be fast, so they aren't like for like with a nonmetal's. It can take up only the case's own few waters, which it shares with any second metal, so it may still have too few. The etchant is met in peroxide baths. Clusters and etchants are crossed systematically, so this needn't be a workable etch, and one step's rate isn't a film's etch rate.", "cluster_smiles": "[NH2][Ga]([NH2])(<-[NH3])[NH:2][Ga:1]([NH2])([NH2])<-[NH3]", "etchant_smiles": "[OH:3]O", "numbered_atoms": "1 is the centre, 2 leaves it, and 3 or an atom like it attacks. Protons on N, O, S and halogens are free to move, so the names are of the starting forms.", "total_charge": 0, "method": {"search": "A learned potential (OrbMol-v2), with a correction for the solvent that we fitted to DFT, searched at random for the complexes, intermediates and saddles, with protons passing directly or by way of the other molecules. It kept only paths on which the named etchant breaks the named bond, though a water may bind the centre too, and which leave the cluster's other bonds whole. So an attack by another of the molecules, on another bond or on a capping group may be faster. It also left out structures with a further bridge to a metal, which can be much lower. Most of that search ran on a quicker network that we taught to copy the potential, which then refined the lowest. A second search tried more of the waters on each metal, and other ways of sharing them and their protons, at the minima and saddles of the likelier paths, and a third did so again at those that then seemed to decide the barrier. DFT converged those that seemed clearly lower, and ωB97M-V chose among them. B3LYP-D4 binds each of a metal's ligands about 10 kJ/mol more weakly than ωB97M-V. That, and its liking for H₃O⁺, were then allowed for in choosing those forms, the paths and the side wells. All structures are closed shells, so no path by way of radicals, or of the solid's own electrons and holes, was searched.", "structures_and_vibrations": "B3LYP-D4 in PySCF, in a C-PCM continuum of water with SMD's radii (but at least 2 Å for metals), then converged the lowest candidates, followed each saddle downhill to both its ends by relaxations in short steps, and gave the vibrations, by differences of its forces. Its basis is def2-SVP on H to F, and def2-TZVP on heavier atoms without the main groups' f functions, with diffuse functions on N, chalcogens and halogens. Every structure, vibration and energy here is from DFT or beyond. ", "energies": "Final energies are single points by PySCF, in the def2-TZVPD basis with density fitting, in SMD's continuum of water at 25 °C, with SMD18's radii for Br and I and at least 2 Å for each metal. Elements past Kr have def2's scalar-relativistic core potentials, and there is no other relativity, no spin–orbit coupling and no counterpoise correction. The second continuum is C-PCM, with 1.2 times the van der Waals radii (1.32 Å for H, and at least 2.4 Å for metals) and no surface tensions. The values in a vacuum are on the same structures. There most ions with two or more negative charges don't bind their last electrons, which only the basis holds in. CCSD(T) is a composite estimate of its basis limit in a vacuum, with ωB97M-V's solvation energy added: Hartree–Fock in quadruple zeta, MP2's correlation extrapolated from triple and quadruple zeta (both by PySCF), and Psi4's DLPNO-CCSD(T) less its local MP2 in triple zeta, with its normal cut-offs, but for a tight one on pairs and looser ones on triples. The bases are jun-cc-pV(n+d)Z for H, B to F and Al to Cl, cc-pwCVnZ for the d block, and aug-cc-pwCVnZ less its highest diffuse shell for the heavier p block, with core potentials from Cu on. The d block's outer cores and the heavier p block's d shells are correlated, and other cores are frozen. On 14 small reactions of ours, the local approximation was 0.014 eV (0.6% of their mean size) from canonical CCSD(T) on average, and at most 0.04 eV (3%), and bound every complex a little too weakly.", "charges_and_bond_orders": "Charges, Wiberg's bond orders (both in intrinsic atomic orbitals) and frontier levels are ωB97M-V's in SMD. Atoms are numbered by their lines in that point's own structure, and angles are in degrees.", "free_energies": "A free energy adds to each method's energy the zero-point and thermal terms of a rigid rotor and harmonic oscillator, with Grimme's free-rotor entropy for soft modes, at 1 mol/L. Each state is the lowest arrangement that was found for it, with no symmetry number or entropy of conformers, so values are for one bond. Changes of conformer and of hydrogen bonds, the moves of protons away from an intermediate's centre or within the reactants' and products' complexes, and a metal's uptake of water are all taken to be fast.", "barriers_and_rates": "The barrier is the largest rise in free energy along the path, from the separate reactants, their complex, or any intermediate that is reached before that rise's top. B3LYP-D4, with estimated thermal terms, judges which minima off the path are so reached. But where such a minimum seemed deep enough to raise the barrier, and its way in lay within about 30 kJ/mol of that top, ωB97M-V at 25 °C settles it for all methods. Every method's barrier is along the path that is lowest by ωB97M-V, which needn't be its own lowest. Rates are Eyring's, with no tunnelling or recrossing. The continuum is that of pure water at 25 °C at every temperature, which is a rough stand-in for a hot or concentrated bath, and its own entropy is counted in the energy. Bringing molecules together costs a gas's entropy here, so a barrier from the separate reactants probably grows too fast with temperature, by roughly 15 kJ/mol in 100 K, and these rates give no reliable activation energy."}, "known_errors": "These calculations missed their check against measurements, in every method. On 31 measured rates of molecules in water, ωB97M-V's barriers are 13 kJ/mol (17%) off on average, which is over a hundredfold in rate. It orders 49 of 53 clearly different pairs of molecules' rates rightly, but its differences are about as far off as the measured ones are large. Against 19 etch rates of Si, Ge and their compounds, each taken as one site's barrier, it's 27 kJ/mol (30%) off, and orders only 16 of 21 clear pairs rightly, so it doesn't predict selectivities. Its 22 activation energies are 30 kJ/mol (51%) too low on average. No molecule tested an oxidation, fluoride's attack on Si, or any bond of Si or Ge but Si–O, and nothing tested HfO₂, ZrO₂, a low-k film or any III–V compound but AlN. For metals, ωB97M-V's barriers are 15 kJ/mol (29%) too low on average for eight exchanges on dissolved Al and Ga. Against nine etch rates of metals' oxides they are 44 (54%) too low, and order only 8 of 14 clear pairs rightly. In our own tests, three new searches in place of the one, with an earlier and less thorough way of following them up, moved 102 barriers by 4 kJ/mol (6%) on average, 13 of them by over 10, and by at most 26. Converging and vibrating the structures again in a triple-zeta basis on every atom moved 21 smaller cases' barriers by 1.2 kJ/mol (1.4%) on average, and by at most 4. The forces leave out the grid's response. Adding it, on a finer grid, moved 34 structures' free energies by 0.3 kJ/mol on average (0.4% of a typical barrier), and by at most 3.", "separate_reactants": {"about": "The zero of every level is the cluster alone at 1 mol/L, and the etchant together with its waters at 1 mol/L, each in the continuum. The cluster's form has NH₂(Ga) and NH₂(Ga)(Ga) in place of the named form's NH(Ga)(Ga) and NH₃(Ga), since none was found that is clearly lower by ωB97M-V. Its metal has taken up no more water there, so the other levels include any that it then binds.", "cluster": {"centre": "Ga6", "centre's_charge": 1.19, "centre's_neighbours": [{"atoms": "Ga6–N5", "group": "NH₂(Ga), which leaves", "length_ang": 2.028, "bond_order": 0.47, "charge": -0.95, "hydrogen_bonds_accepted": 0}, {"atoms": "Ga6–N7", "group": "NH₂", "length_ang": 1.913, "bond_order": 0.76, "charge": -1.05, "hydrogen_bonds_accepted": 0, "angle_from_the_leaving_atom": 103}, {"atoms": "Ga6–N8", "group": "NH₂", "length_ang": 1.934, "bond_order": 0.66, "charge": -1.02, "hydrogen_bonds_accepted": 1, "angle_from_the_leaving_atom": 101}, {"atoms": "Ga6–N9", "group": "NH₂", "length_ang": 1.904, "bond_order": 0.76, "charge": -1.05, "hydrogen_bonds_accepted": 0, "angle_from_the_leaving_atom": 113}], "highest_filled_eV": -8.627, "lowest_empty_eV": 0.492}, "etchant_with_its_waters": {"molecules": "H₂O₂ + 3 H₂O", "highest_filled_eV": -10.452}}, "mechanism": "binding first: the metal takes a new group, beside its waters or in place of one, and the bond breaks afterwards", "lowest_path_found": [{"point": "the reactants' complex", "molecules": "Ga₂H₂₂N₇O₃⁺ + HO₂⁻", "free_energy_at_25_C_kJ_per_mol": {"ωB97M-V": -129.3, "PBE0-D3(BJ)": -119.5, "r²SCAN-D4": -147.7, "LC-ωPBE-D3(BJ)": -124.2, "ωB97M-V in C-PCM": -97.0}, "energy_without_thermal_terms_by_ωB97M-V_kJ_per_mol": -220.9, "centre": "Ga6", "centre's_charge": 1.21, "centre's_neighbours": [{"atoms": "Ga6–N5", "group": "NH₂(Ga), which leaves", "length_ang": 2.075, "bond_order": 0.45, "charge": -0.93, "hydrogen_bonds_accepted": 0}, {"atoms": "Ga6–N7", "group": "NH₃", "length_ang": 2.087, "bond_order": 0.42, "charge": -0.8, "hydrogen_bonds_accepted": 0, "angle_from_the_leaving_atom": 92}, {"atoms": "Ga6–N8", "group": "NH₃", "length_ang": 2.2, "bond_order": 0.36, "charge": -0.76, "hydrogen_bonds_accepted": 0, "angle_from_the_leaving_atom": 176}, {"atoms": "Ga6–N9", "group": "NH₃", "length_ang": 2.164, "bond_order": 0.36, "charge": -0.76, "hydrogen_bonds_accepted": 0, "angle_from_the_leaving_atom": 90}, {"atoms": "Ga6–O12", "group": "OH", "length_ang": 1.978, "bond_order": 0.51, "charge": -0.92, "hydrogen_bonds_accepted": 1, "angle_from_the_leaving_atom": 89}, {"atoms": "Ga6–O14", "group": "OH", "length_ang": 1.965, "bond_order": 0.52, "charge": -0.95, "hydrogen_bonds_accepted": 1, "angle_from_the_leaving_atom": 96}]}, {"point": "saddle 1", "what": "Between the two ends of its descents, Ga6–O10 forms.", "unstable_mode_per_cm": "105i", "that_mode_mostly_changes": ["Ga6–O10"], "free_energy_at_25_C_kJ_per_mol": {"ωB97M-V": -99.0, "PBE0-D3(BJ)": -84.8, "r²SCAN-D4": -117.9, "LC-ωPBE-D3(BJ)": -90.1, "ωB97M-V in C-PCM": -64.8}, "energy_without_thermal_terms_by_ωB97M-V_kJ_per_mol": -189.8, "centre": "Ga6", "centre's_charge": 1.19, "centre's_neighbours": [{"atoms": "Ga6–N5", "group": "NH₂(Ga), which leaves", "length_ang": 2.002, "bond_order": 0.54, "charge": -0.91, "hydrogen_bonds_accepted": 0}, {"atoms": "Ga6–N7", "group": "NH₂", "length_ang": 1.949, "bond_order": 0.65, "charge": -0.98, "hydrogen_bonds_accepted": 1, "angle_from_the_leaving_atom": 154}, {"atoms": "Ga6–N8", "group": "NH₃", "length_ang": 2.172, "bond_order": 0.35, "charge": -0.78, "hydrogen_bonds_accepted": 0, "angle_from_the_leaving_atom": 90}, {"atoms": "Ga6–N9", "group": "NH₃", "length_ang": 2.178, "bond_order": 0.36, "charge": -0.78, "hydrogen_bonds_accepted": 0, "angle_from_the_leaving_atom": 88}, {"atoms": "Ga6–O10", "group": "O(O)", "length_ang": 2.725, "bond_order": 0.15, "charge": -0.65, "hydrogen_bonds_accepted": 2, "angle_from_the_leaving_atom": 78}, {"atoms": "Ga6–O12", "group": "OH", "length_ang": 1.929, "bond_order": 0.58, "charge": -0.99, "hydrogen_bonds_accepted": 0, "angle_from_the_leaving_atom": 97}]}, {"point": "intermediate 1", "what": "an intermediate with the bond whole, and a new group other than water on the metal", "molecules": "Ga₂H₂₃N₇O₅", "free_energy_at_25_C_kJ_per_mol": {"ωB97M-V": -132.1, "PBE0-D3(BJ)": -114.6, "r²SCAN-D4": -152.8, "LC-ωPBE-D3(BJ)": -121.3, "ωB97M-V in C-PCM": -93.6}, "energy_without_thermal_terms_by_ωB97M-V_kJ_per_mol": -212.3, "centre": "Ga6", "centre's_charge": 1.16, "centre's_neighbours": [{"atoms": "Ga6–N5", "group": "NH₂(Ga), which leaves", "length_ang": 2.062, "bond_order": 0.47, "charge": -0.91, "hydrogen_bonds_accepted": 0}, {"atoms": "Ga6–N7", "group": "NH₃", "length_ang": 2.207, "bond_order": 0.34, "charge": -0.77, "hydrogen_bonds_accepted": 0, "angle_from_the_leaving_atom": 88}, {"atoms": "Ga6–N8", "group": "NH₃", "length_ang": 2.253, "bond_order": 0.32, "charge": -0.77, "hydrogen_bonds_accepted": 0, "angle_from_the_leaving_atom": 172}, {"atoms": "Ga6–N9", "group": "NH₂", "length_ang": 2.001, "bond_order": 0.56, "charge": -0.99, "hydrogen_bonds_accepted": 1, "angle_from_the_leaving_atom": 95}, {"atoms": "Ga6–O10", "group": "O(O)", "length_ang": 2.054, "bond_order": 0.42, "charge": -0.59, "hydrogen_bonds_accepted": 1, "angle_from_the_leaving_atom": 101}, {"atoms": "Ga6–O12", "group": "OH", "length_ang": 1.957, "bond_order": 0.55, "charge": -0.99, "hydrogen_bonds_accepted": 0, "angle_from_the_leaving_atom": 91}]}, {"point": "saddle 2", "what": "Between the two ends of its descents, Ga6–N5 breaks.", "unstable_mode_per_cm": "109i", "that_mode_mostly_changes": ["N5–Ga6"], "free_energy_at_25_C_kJ_per_mol": {"ωB97M-V": -87.2, "PBE0-D3(BJ)": -79.7, "r²SCAN-D4": -107.9, "LC-ωPBE-D3(BJ)": -81.6, "ωB97M-V in C-PCM": -61.1}, "energy_without_thermal_terms_by_ωB97M-V_kJ_per_mol": -162.7, "centre": "Ga6", "centre's_charge": 1.2, "centre's_neighbours": [{"atoms": "Ga6–N5", "group": "NH₂(Ga), which leaves", "length_ang": 2.98, "bond_order": 0.11, "charge": -1.0, "hydrogen_bonds_accepted": 0}, {"atoms": "Ga6–N7", "group": "NH₃", "length_ang": 2.153, "bond_order": 0.36, "charge": -0.77, "hydrogen_bonds_accepted": 0, "angle_from_the_leaving_atom": 77}, {"atoms": "Ga6–N8", "group": "NH₂", "length_ang": 1.955, "bond_order": 0.64, "charge": -0.97, "hydrogen_bonds_accepted": 1, "angle_from_the_leaving_atom": 84}, {"atoms": "Ga6–N9", "group": "NH₃", "length_ang": 2.066, "bond_order": 0.42, "charge": -0.76, "hydrogen_bonds_accepted": 0, "angle_from_the_leaving_atom": 71}, {"atoms": "Ga6–O10", "group": "O(O)", "length_ang": 1.989, "bond_order": 0.5, "charge": -0.58, "hydrogen_bonds_accepted": 1, "angle_from_the_leaving_atom": 87}, {"atoms": "Ga6–O12", "group": "OH", "length_ang": 1.916, "bond_order": 0.6, "charge": -0.98, "hydrogen_bonds_accepted": 0, "angle_from_the_leaving_atom": 163}]}, {"point": "the products' complex", "molecules": "GaH₁₂N₃O₄ + GaH₁₁N₄O", "free_energy_at_25_C_kJ_per_mol": {"ωB97M-V": -136.6, "PBE0-D3(BJ)": -119.2, "r²SCAN-D4": -156.4, "LC-ωPBE-D3(BJ)": -124.3, "ωB97M-V in C-PCM": -113.8}, "energy_without_thermal_terms_by_ωB97M-V_kJ_per_mol": -220.6, "centre": "Ga6", "centre's_charge": 1.21, "centre's_neighbours": [{"atoms": "Ga6–N5", "group": "NH₂(Ga), which leaves", "length_ang": 4.457, "bond_order": 0, "charge": -0.99, "hydrogen_bonds_accepted": 1}, {"atoms": "Ga6–N7", "group": "NH₃", "length_ang": 2.125, "bond_order": 0.38, "charge": -0.77, "hydrogen_bonds_accepted": 0}, {"atoms": "Ga6–N8", "group": "NH₃", "length_ang": 2.17, "bond_order": 0.35, "charge": -0.77, "hydrogen_bonds_accepted": 0}, {"atoms": "Ga6–N9", "group": "NH₃", "length_ang": 2.151, "bond_order": 0.37, "charge": -0.77, "hydrogen_bonds_accepted": 0}, {"atoms": "Ga6–O10", "group": "O(O)", "length_ang": 2.003, "bond_order": 0.47, "charge": -0.58, "hydrogen_bonds_accepted": 1}, {"atoms": "Ga6–O12", "group": "OH", "length_ang": 1.965, "bond_order": 0.52, "charge": -0.94, "hydrogen_bonds_accepted": 1}, {"atoms": "Ga6–O13", "group": "OH", "length_ang": 1.951, "bond_order": 0.55, "charge": -1.0, "hydrogen_bonds_accepted": 0}]}], "barrier": {"at_25_C_kJ_per_mol": {"ωB97M-V": 45.0, "PBE0-D3(BJ)": 39.8, "r²SCAN-D4": 44.9, "LC-ωPBE-D3(BJ)": 42.6, "ωB97M-V in C-PCM": 38.7}, "range_over_the_methods_kJ_per_mol": 6.3, "that_range_as_percent_of_ωB97M-V's_barrier": 14, "by_ωB97M-V_it_runs": "from intermediate 1 to saddle 2", "its_parts_by_ωB97M-V_kJ_per_mol": {"energy_in_a_vacuum": 33.2, "the_continuum": 16.5, "zero_point_energy": -6.0, "thermal_enthalpy": -1.7, "minus_T_times_entropy": 3.0}, "the_same_rise_by_the_structures'_B3LYP-D4_kJ_per_mol": 35.1}, "rates": [{"celsius": 25, "barrier_by_ωB97M-V_kJ_per_mol": 45.0, "log10_of_the_rate_per_second_with_1_mol_per_L_of_etchant": {"ωB97M-V": 4.9, "PBE0-D3(BJ)": 5.8, "r²SCAN-D4": 4.9, "LC-ωPBE-D3(BJ)": 5.3, "ωB97M-V in C-PCM": 6.0}}, {"celsius": 80, "barrier_by_ωB97M-V_kJ_per_mol": 45.6, "log10_of_the_rate_per_second_with_1_mol_per_L_of_etchant": {"ωB97M-V": 6.1, "PBE0-D3(BJ)": 7.1, "r²SCAN-D4": 6.1, "LC-ωPBE-D3(BJ)": 6.7, "ωB97M-V in C-PCM": 7.2}}], "another_path": {"mechanism": "binding first: the metal takes a new group, beside its waters or in place of one, and the bond breaks afterwards", "points": ["the reactants' complex", "saddle 1", "intermediate 1", {"point": "saddle 3", "what": "Between the two ends of its descents, H34 moves from O14 to N7.", "unstable_mode_per_cm": "869i", "that_mode_mostly_changes": ["N7–H34", "O14–H34"], "free_energy_at_25_C_kJ_per_mol": {"ωB97M-V": -114.2, "PBE0-D3(BJ)": -108.2, "r²SCAN-D4": -141.4, "LC-ωPBE-D3(BJ)": -109.9, "ωB97M-V in C-PCM": -88.4}, "energy_without_thermal_terms_by_ωB97M-V_kJ_per_mol": -188.9, "centre": "Ga6", "centre's_charge": 1.18, "centre's_neighbours": [{"atoms": "Ga6–N5", "group": "NH₂(Ga), which leaves", "length_ang": 2.099, "bond_order": 0.42, "charge": -0.93, "hydrogen_bonds_accepted": 0}, {"atoms": "Ga6–N7", "group": "NH₂", "length_ang": 2.03, "bond_order": 0.52, "charge": -0.91, "hydrogen_bonds_accepted": 1, "angle_from_the_leaving_atom": 90}, {"atoms": "Ga6–N8", "group": "NH₃", "length_ang": 2.218, "bond_order": 0.34, "charge": -0.77, "hydrogen_bonds_accepted": 0, "angle_from_the_leaving_atom": 175}, {"atoms": "Ga6–N9", "group": "NH₃", "length_ang": 2.169, "bond_order": 0.36, "charge": -0.78, "hydrogen_bonds_accepted": 0, "angle_from_the_leaving_atom": 89}, {"atoms": "Ga6–O10", "group": "O(O)", "length_ang": 2.018, "bond_order": 0.46, "charge": -0.6, "hydrogen_bonds_accepted": 1, "angle_from_the_leaving_atom": 95}, {"atoms": "Ga6–O12", "group": "OH", "length_ang": 1.959, "bond_order": 0.54, "charge": -0.96, "hydrogen_bonds_accepted": 1, "angle_from_the_leaving_atom": 92}], "other_changing_bonds": [{"atoms": "N7–H34", "length_ang": 1.361, "bond_order": 0.39}, {"atoms": "O14–H34", "length_ang": 1.167, "bond_order": 0.48}]}, {"point": "intermediate 2", "what": "an intermediate with the bond whole, and a new group other than water on the metal", "molecules": "Ga₂H₂₂N₇O₄⁺ + OH⁻", "free_energy_at_25_C_kJ_per_mol": {"ωB97M-V": -128.5, "PBE0-D3(BJ)": -118.7, "r²SCAN-D4": -149.5, "LC-ωPBE-D3(BJ)": -123.1, "ωB97M-V in C-PCM": -99.9}, "energy_without_thermal_terms_by_ωB97M-V_kJ_per_mol": -220.0, "centre": "Ga6", "centre's_charge": 1.19, "centre's_neighbours": [{"atoms": "Ga6–N5", "group": "NH₂(Ga), which leaves", "length_ang": 2.087, "bond_order": 0.44, "charge": -0.93, "hydrogen_bonds_accepted": 0}, {"atoms": "Ga6–N7", "group": "NH₃", "length_ang": 2.121, "bond_order": 0.4, "charge": -0.78, "hydrogen_bonds_accepted": 0, "angle_from_the_leaving_atom": 88}, {"atoms": "Ga6–N8", "group": "NH₃", "length_ang": 2.181, "bond_order": 0.35, "charge": -0.77, "hydrogen_bonds_accepted": 0, "angle_from_the_leaving_atom": 174}, {"atoms": "Ga6–N9", "group": "NH₃", "length_ang": 2.13, "bond_order": 0.39, "charge": -0.79, "hydrogen_bonds_accepted": 0, "angle_from_the_leaving_atom": 88}, {"atoms": "Ga6–O10", "group": "O(O)", "length_ang": 1.996, "bond_order": 0.48, "charge": -0.58, "hydrogen_bonds_accepted": 1, "angle_from_the_leaving_atom": 95}, {"atoms": "Ga6–O12", "group": "OH", "length_ang": 1.95, "bond_order": 0.55, "charge": -0.99, "hydrogen_bonds_accepted": 0, "angle_from_the_leaving_atom": 94}]}, {"point": "saddle 4", "what": "Between the two ends of its descents, Ga6–N5 breaks.", "unstable_mode_per_cm": "64i", "that_mode_mostly_changes": ["N5–Ga6"], "free_energy_at_25_C_kJ_per_mol": {"ωB97M-V": -82.3, "PBE0-D3(BJ)": -77.5, "r²SCAN-D4": -106.3, "LC-ωPBE-D3(BJ)": -78.3, "ωB97M-V in C-PCM": -58.2}, "energy_without_thermal_terms_by_ωB97M-V_kJ_per_mol": -166.7, "centre": "Ga6", "centre's_charge": 1.24, "centre's_neighbours": [{"atoms": "Ga6–N5", "group": "NH₂(Ga), which leaves", "length_ang": 3.278, "bond_order": 0.07, "charge": -1.01, "hydrogen_bonds_accepted": 0}, {"atoms": "Ga6–N7", "group": "NH₃", "length_ang": 2.049, "bond_order": 0.45, "charge": -0.79, "hydrogen_bonds_accepted": 0, "angle_from_the_leaving_atom": 66}, {"atoms": "Ga6–N8", "group": "NH₃", "length_ang": 2.118, "bond_order": 0.39, "charge": -0.76, "hydrogen_bonds_accepted": 0, "angle_from_the_leaving_atom": 71}, {"atoms": "Ga6–N9", "group": "NH₃", "length_ang": 2.068, "bond_order": 0.45, "charge": -0.79, "hydrogen_bonds_accepted": 0, "angle_from_the_leaving_atom": 97}, {"atoms": "Ga6–O10", "group": "O(O)", "length_ang": 1.929, "bond_order": 0.57, "charge": -0.57, "hydrogen_bonds_accepted": 1, "angle_from_the_leaving_atom": 77}, {"atoms": "Ga6–O12", "group": "OH", "length_ang": 1.885, "bond_order": 0.65, "charge": -0.96, "hydrogen_bonds_accepted": 0, "angle_from_the_leaving_atom": 165}]}, "the products' complex"], "barrier_at_25_C_kJ_per_mol": {"ωB97M-V": 49.8, "PBE0-D3(BJ)": 42.0, "r²SCAN-D4": 46.5, "LC-ωPBE-D3(BJ)": 45.9, "ωB97M-V in C-PCM": 41.6}}, "net_reaction": {"about": "That bond's reaction with the neutral reagent, between separate molecules in the continuum with no explicit water, each at 1 mol/L but for water, which is pure. The form of [NH2][Ga]([NH2])(<-[NH3])[NH][Ga]([NH2])([NH2])<-[NH3] that is used has NH₂(Ga) and NH₂(Ga)(Ga) in place of the named form's NH(Ga)(Ga) and NH₃(Ga), since none was found that is clearly lower by ωB97M-V. Against eight measured equilibria, ωB97M-V's net reactions are 28 kJ/mol (109%) too favourable for the four in which HF replaces a borate's OH, and 6 (47%) off on average for the rest.", "smiles": "OO + [NH2][Ga]([NH2])(<-[NH3])[NH][Ga]([NH2])([NH2])<-[NH3] >> [NH2][Ga]([NH2])(<-[NH3])[O]O + [NH2][Ga]([NH2])([NH2])<-[NH3]", "free_energy_at_25_C_kJ_per_mol": {"ωB97M-V": -18.2, "PBE0-D3(BJ)": -12.7, "r²SCAN-D4": -21.7, "LC-ωPBE-D3(BJ)": -13.1, "CCSD(T)": -20.3, "ωB97M-V in C-PCM": -12.6}, "energy_without_thermal_terms_by_ωB97M-V_kJ_per_mol": -10.2}, "other_saddles_or_held_points": {"about": "These are the structures' own B3LYP-D4 energies, with no thermal terms, above the reactants' complex. None is on the paths above.", "list": [{"between": ["intermediate 2", "an intermediate with the bond whole, and a new group other than water on the metal"], "is_a_saddle": true, "energy_kJ_per_mol": 47.6, "changing_bonds_ang": ["N–H 1.31", "O–H 1.19"]}, {"between": ["the reactants' complex", "an intermediate with the bond whole, and a new group other than water on the metal"], "is_a_saddle": true, "energy_kJ_per_mol": 57.5, "changing_bonds_ang": ["Ga–O 3.33"]}]}, "starts_in_the_search": 11159, "series": ["M(NH₂)₂(NH₃)–NHM(NH₂)₂(NH₃), in which what changes is the element M", "Ga(NH₂)₂(NH₃)–NHGa(NH₂)₂(NH₃) with each etchant"], "structures_ang": {"the separate cluster": ["N -0.161 -0.317 2.131", "Ga 1.356 0.377 0.970", "N 2.250 1.634 2.063", "N 2.482 -0.976 0.293", "N 0.289 1.063 -0.552", "Ga -1.104 -0.183 -1.338", "N -1.693 0.752 -2.899", "N -2.256 -0.452 0.192", "N -0.388 -1.879 -1.825", "H -0.402 0.331 2.886", "H 0.068 -1.213 2.569", "H 3.050 2.081 1.611", "H 1.652 2.385 2.413", "H 3.032 -1.467 1.000", "H -2.838 -1.287 0.097", "H 2.002 -1.683 -0.264", "H 0.930 1.347 -1.298", "H -2.052 1.689 -2.703", "H -2.434 0.265 -3.408", "H -2.904 0.325 0.345", "H -1.021 -0.449 1.523", "H -0.051 -2.433 -1.036", "H 0.375 -1.839 -2.503", "H -0.183 1.927 -0.266"], "the reactants' complex": ["N -2.336 -0.976 1.109", "Ga -1.021 0.182 1.888", "N 0.168 -1.549 2.521", "N -2.077 1.935 1.248", "N 0.557 0.688 0.794", "Ga 0.947 -0.315 -0.980", "N -1.072 -0.298 -1.510", "N 1.420 -1.234 -2.921", "N 3.043 -0.433 -0.454", "O -0.634 3.204 -1.369", "O -1.882 2.426 -1.533", "O 1.296 1.432 -1.839", "O -1.087 0.870 3.659", "O 0.844 -2.124 -0.220", "H -2.367 -1.916 1.504", "H -3.288 -0.609 1.142", "H 0.994 -1.321 3.079", "H -0.349 -2.271 3.028", "H -3.056 1.899 1.542", "H -1.682 2.775 1.678", "H 0.084 2.532 -1.564", "H 0.508 1.680 0.551", "H -1.294 -0.797 -2.372", "H -1.391 0.693 -1.611", "H 2.402 -1.139 -3.192", "H 1.218 -2.236 -2.892", "H 3.175 -0.963 0.411", "H 3.618 -0.889 -1.166", "H 3.440 0.497 -0.305", "H 0.868 -0.840 -3.688", "H 0.491 -1.943 1.617", "H 1.421 1.357 -2.794", "H 0.027 -2.555 -0.504", "H -1.629 -0.710 -0.736", "H -0.674 0.257 4.282", "H 1.383 0.608 1.391", "H -2.066 2.085 0.209"], "saddle 1": ["N 1.001 0.387 2.450", "Ga -0.676 1.223 1.311", "N -2.002 0.400 2.825", "N 0.856 2.009 0.095", "N -0.768 -0.634 0.385", "Ga -0.090 -1.207 -1.410", "N 1.220 -1.250 -2.853", "N 0.944 -2.877 -0.485", "N -0.876 0.660 -2.213", "O 2.182 -0.324 -0.191", "O 3.158 -0.350 -1.295", "O -1.645 -2.219 -1.939", "O -0.700 2.823 2.448", "O -2.148 1.791 0.141", "H 1.471 1.101 3.011", "H 0.747 -0.371 3.086", "H -2.967 0.398 2.487", "H -1.786 -0.558 3.110", "H 1.446 2.664 0.611", "H 1.454 1.179 -0.175", "H -0.245 3.554 2.009", "H -1.775 -0.804 0.306", "H 1.403 -2.203 -3.173", "H 0.922 -0.723 -3.675", "H 1.721 -2.356 -0.059", "H 1.328 -3.565 -1.135", "H -1.420 1.175 -1.496", "H -0.162 1.292 -2.582", "H -1.503 0.445 -2.990", "H 0.443 -3.386 0.246", "H -1.983 0.978 3.668", "H -1.552 -2.502 -2.859", "H -2.303 2.738 0.265", "H 2.539 -0.679 -2.039", "H 1.690 0.014 1.784", "H -0.456 -1.324 1.071", "H 0.534 2.502 -0.739"], "intermediate 1": ["N 1.425 -0.439 -1.975", "Ga 1.082 1.500 -1.188", "N 3.086 1.382 -0.294", "N -0.889 1.405 -2.043", "N 0.306 0.734 0.563", "Ga -0.671 -1.047 0.919", "N -0.657 -0.524 3.064", "N -1.683 -2.930 1.629", "N -2.502 -0.310 0.592", "O -0.740 -1.857 -0.967", "O -1.948 -1.389 -1.663", "O 1.037 -1.975 1.144", "O 1.853 2.162 -2.873", "O 0.860 3.373 -0.603", "H 0.632 -1.055 -1.691", "H 1.477 -0.415 -2.994", "H 3.286 0.496 0.179", "H 3.805 1.509 -1.010", "H -0.895 1.774 -2.995", "H -1.541 1.976 -1.500", "H -1.277 0.451 -2.071", "H -0.337 1.457 0.898", "H 0.293 -0.541 3.445", "H -1.023 0.418 3.215", "H -2.562 -2.766 2.126", "H -1.094 -3.494 2.246", "H -3.224 -0.673 1.214", "H -2.409 -0.906 -0.857", "H -2.554 0.709 0.650", "H -1.905 -3.511 0.818", "H 2.288 -0.875 -1.644", "H 0.955 -2.904 0.893", "H 3.221 2.124 0.397", "H -1.217 -1.153 3.643", "H 1.863 3.128 -2.837", "H 1.067 0.754 1.245", "H 0.592 3.416 0.324"], "saddle 2": ["N -0.734 0.961 -2.546", "Ga 0.657 1.474 -1.288", "N 1.642 -0.423 -1.712", "N -0.369 3.409 -0.885", "N 0.536 1.009 0.564", "Ga -0.930 -1.545 1.018", "N -0.769 -0.707 2.994", "N 0.862 -2.303 1.214", "N -2.285 -0.027 0.660", "O -0.768 -1.871 -0.938", "O -1.823 -1.336 -1.795", "O -2.236 -2.839 1.555", "O 2.103 2.520 -1.960", "O 3.027 -0.801 1.678", "H -1.435 1.690 -2.693", "H -0.334 0.774 -3.469", "H 0.903 -1.112 -1.490", "H 1.925 -0.559 -2.685", "H -1.300 3.275 -0.483", "H -0.490 3.965 -1.735", "H 0.157 3.987 -0.226", "H 0.409 1.815 1.177", "H -0.228 0.160 2.949", "H -1.668 -0.484 3.428", "H 0.850 -2.955 2.004", "H 2.192 -1.370 1.476", "H -3.057 0.029 1.326", "H -2.661 -0.174 -0.282", "H -1.759 0.850 0.667", "H 1.087 -2.879 0.399", "H -1.419 -0.431 -2.106", "H -2.077 -3.676 1.096", "H 2.454 -0.626 -1.127", "H -0.276 -1.337 3.631", "H 2.835 1.951 -2.236", "H 1.366 0.520 0.902", "H 3.610 -0.933 0.916"], "the products' complex": ["N -0.910 1.946 -3.313", "Ga 0.244 2.055 -1.388", "N 0.549 3.920 -1.694", "N 1.258 2.096 0.534", "N 1.410 0.589 -1.941", "Ga -0.573 -1.516 1.449", "N -1.073 -1.365 -0.610", "N 0.092 -1.768 3.499", "N 0.283 -3.424 0.949", "O 1.239 -0.733 1.117", "O 1.900 -1.247 -0.078", "O -1.196 0.297 1.880", "O -2.243 -2.445 1.845", "O -1.394 1.555 -0.587", "H -1.709 2.585 -3.301", "H -0.350 2.184 -4.135", "H 0.595 4.196 -2.676", "H 1.386 4.292 -1.242", "H 1.281 1.120 0.882", "H 0.795 2.676 1.236", "H 2.222 2.428 0.461", "H 1.110 0.169 -2.824", "H -1.299 -0.380 -0.819", "H -1.884 -1.939 -0.848", "H -0.637 -1.473 4.152", "H 0.339 -2.730 3.746", "H 0.591 -3.979 1.750", "H -1.286 1.009 -3.470", "H -0.349 -4.013 0.402", "H 0.915 -1.191 3.688", "H -2.072 0.261 2.288", "H 1.678 -0.541 -0.802", "H 1.104 -3.219 0.371", "H -0.305 -1.639 -1.226", "H -2.764 -1.950 2.491", "H 2.350 0.950 -2.124", "H -1.297 1.227 0.337"], "saddle 3": ["N -2.122 -0.121 -2.176", "Ga -0.904 -1.682 -1.268", "N -2.347 -2.092 -0.050", "N 0.362 -2.965 -0.056", "N 0.462 -0.281 -1.026", "Ga 0.282 0.855 0.730", "N 2.228 0.488 1.176", "N 0.177 2.196 2.493", "N 0.858 2.625 -0.385", "O -0.203 -0.710 1.908", "O -1.636 -0.844 2.191", "O -1.574 1.339 0.327", "O -0.670 -2.747 -2.811", "O 3.673 1.641 -0.545", "H -3.090 -0.371 -2.391", "H -2.122 0.579 -1.412", "H -3.266 -1.813 -0.395", "H -2.407 -3.093 0.147", "H 0.381 -2.447 0.834", "H -0.006 -3.901 0.127", "H 1.324 -3.074 -0.382", "H 0.442 0.352 -1.828", "H 2.404 -0.520 1.154", "H 2.473 0.780 2.125", "H -0.073 1.649 3.320", "H 1.052 2.680 2.711", "H 1.862 2.568 -0.603", "H 0.347 2.697 -1.267", "H 0.699 3.500 0.119", "H -0.543 2.912 2.381", "H -1.972 -1.341 1.356", "H -2.101 0.790 0.928", "H -1.726 0.318 -3.010", "H 3.051 1.098 0.280", "H -1.157 -2.378 -3.561", "H 1.397 -0.694 -1.045", "H 4.448 2.010 -0.098"], "intermediate 2": ["N -1.899 -0.361 -2.235", "Ga -0.518 -1.653 -1.196", "N -1.738 -2.027 0.257", "N 0.961 -2.896 -0.154", "N 0.758 -0.161 -0.999", "Ga 0.992 0.770 0.855", "N -1.078 1.230 0.809", "N 1.044 1.874 2.735", "N 1.273 2.614 -0.175", "O 0.823 -0.903 1.930", "O -0.499 -1.162 2.495", "O 2.925 0.516 0.900", "O -0.417 -2.709 -2.766", "O -1.054 2.329 -1.791", "H -2.869 -0.503 -1.944", "H -1.674 0.655 -2.112", "H -2.696 -1.717 0.081", "H -1.799 -3.031 0.442", "H 1.091 -2.360 0.721", "H 0.653 -3.841 0.085", "H 1.870 -2.981 -0.615", "H 0.528 0.567 -1.679", "H -1.382 1.877 1.539", "H -1.662 0.398 0.894", "H 0.502 1.381 3.449", "H 2.006 1.928 3.077", "H 2.146 2.608 -0.707", "H 0.481 2.717 -0.848", "H 1.295 3.444 0.421", "H 0.686 2.832 2.697", "H -1.025 -1.486 1.683", "H 3.143 -0.160 1.556", "H -1.868 -0.560 -3.238", "H -1.266 1.678 -0.116", "H 0.192 -3.450 -2.642", "H 1.694 -0.484 -1.253", "H -1.616 3.027 -2.158"], "saddle 4": ["N -1.014 0.809 -2.043", "Ga 0.910 0.758 -1.729", "N 0.848 -1.337 -2.515", "N 0.960 2.762 -0.943", "N 1.692 0.038 -0.136", "Ga -0.892 -1.194 1.461", "N 0.262 0.067 2.590", "N 0.696 -2.595 1.511", "N -2.177 0.396 1.152", "O -1.086 -1.909 -0.321", "O -2.164 -1.349 -1.122", "O -2.040 -2.054 2.684", "O 1.984 1.335 -3.200", "O -0.420 2.541 1.512", "H -1.446 1.663 -1.684", "H -1.196 0.816 -3.050", "H 1.750 -1.815 -2.558", "H 0.266 -1.815 -1.813", "H 1.916 3.087 -0.781", "H 0.452 2.792 -0.027", "H 0.522 3.439 -1.570", "H -0.671 3.290 2.069", "H 1.262 -0.111 2.480", "H 0.084 1.063 2.293", "H 1.022 -2.808 2.457", "H 1.477 -2.178 0.997", "H -2.655 0.312 0.254", "H -1.653 1.304 1.203", "H -2.893 0.410 1.882", "H 0.461 -3.481 1.058", "H -1.725 -0.474 -1.511", "H -1.703 -2.919 2.955", "H 0.400 -1.453 -3.426", "H 0.036 -0.018 3.584", "H 2.177 0.596 -3.793", "H 2.366 -0.702 -0.340", "H 2.192 0.732 0.421"]}, "run_times": ["search by a learned potential (OrbMol-v2) plus a model of solvation (37 atoms): 1,144 s on 32 vCPUs (AMD EPYC).", "convergence of saddles, with the descents to their ends, by B3LYP-D4 in C-PCM water, in PySCF, 10 runs (37 atoms): 1,075 to 1,893 s each on 16 vCPUs (AMD EPYC).", "relaxation of the lowest candidates by B3LYP-D4 in C-PCM water, in PySCF, 8 runs (37 atoms): 424 to 1,521 s each on 16 vCPUs (AMD EPYC, Intel Xeon).", "search by a learned potential (OrbMol-v2) plus a model of solvation, 9 runs (13 to 37 atoms): 77 to 2,287 s each on 16 vCPUs (AMD EPYC, Intel Xeon).", "vibrations by B3LYP-D4 in C-PCM water, in PySCF, 8 runs (37 atoms): 1,351 to 2,214 s each on 32 vCPUs (AMD EPYC, Intel Xeon).", "def2-TZVPD single points in PySCF, in four functionals in SMD water, and in ωB97M-V also in C-PCM and a vacuum, 13 runs (37 atoms): 943 to 1,592 s each on 8 vCPUs (AMD EPYC, Intel Xeon).", "relaxation of the lowest candidates by B3LYP-D4 in C-PCM water, in PySCF, 2 runs (24 atoms): 410 to 470 s each on 8 vCPUs (AMD EPYC, Intel Xeon).", "vibrations by B3LYP-D4 in C-PCM water, in PySCF, 2 runs (24 atoms): 735 to 907 s each on 16 vCPUs (AMD EPYC).", "def2-TZVPD single points in PySCF, in four functionals in SMD water, and in ωB97M-V also in C-PCM and a vacuum, 6 runs (4 to 24 atoms): 22 to 641 s each on 4 vCPUs (AMD EPYC, Intel Xeon).", "relaxation of the lowest candidates by B3LYP-D4 in C-PCM water, in PySCF, 4 runs (4 to 14 atoms): 19 to 166 s each on 4 vCPUs (AMD EPYC).", "vibrations by B3LYP-D4 in C-PCM water, in PySCF, 4 runs (4 to 14 atoms): 13 to 342 s each on 4 vCPUs (AMD EPYC, Intel Xeon).", "search by a learned potential (OrbMol-v2) plus a model of solvation (4 atoms): 60 s on 4 vCPUs (AMD EPYC)."]}